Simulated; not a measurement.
{"formula": "KCaAsCl6", "space_group": "P312", "property": "band gap", "method": {"name": "HSE06, without phonons or spin–orbit coupling, but for the values that name the coupling", "program": "dft"}, "notes": ["HSE06's band edges were sought on its k-mesh, at points where the ground state's bands lie at or near their edges, and where its own levels pointed to a narrower gap. So a place that symmetry doesn't fix is usually taken from those bands, and is only rough.", "The change that spin–orbit coupling makes to the gap is from HSE06 made self-consistent with it.", "Coordinates of k are in the reciprocal axes of the conventional cell."], "values": {"band_gap_eV": 4.48, "gap_type": "indirect, but nearly direct", "valence_top_at": "A", "conduction_bottom_at": "near k = (0.33, 0.33, 0.24)", "least_direct_gap_eV": 4.5, "least_direct_gap_at": "near k = (0.33, 0.33, 0.24)", "band_gap_with_spin_orbit_eV": 4.37, "least_direct_gap_with_spin_orbit_eV": 4.39}, "structure": {"cell": {"a": 6.813, "c": 6.519}, "sites": [["K", "1a", 0, 0, 0], ["Ca", "1d", "1/3", "2/3", 0.5], ["As", "1f", "2/3", "1/3", 0.5], ["Cl", "6l", 0.3795, 0.0238, 0.7243]], "relaxed_in": "r²SCAN+rVV10", "starting_structure": "a calculated one from the Alexandria database"}, "ground_state": {"method": "r²SCAN+rVV10", "program": "dft", "energy_above_hull_meV_per_atom": 62, "band_gap_eV": 3.82, "magnetic_order": "none"}, "notes_on_the_results": {"on_the_method": {"known_error": "In our tests on ten ionic halides to which it gave 4 to 6 eV, HSE06 was 1.1 to 2.6 eV narrower than the measured band gap."}}, "run_times": {"this_property": ["HSE06 single point with band energies (9 atoms, 3×3×3 k-mesh, bands at 4 k-points): 32 s on 16 vCPUs (Intel Xeon).", "r²SCAN+SOC single point with band energies (9 atoms, 3×3×3 k-mesh, with a search for the band edges over many further k-points): 15 s on 16 vCPUs (Intel Xeon).", "HSE06+SOC single point with band energies (9 atoms, 3×3×3 k-mesh, bands at 3 k-points): 3.5 min on 16 vCPUs (Intel Xeon).", "r²SCAN single point, 2 runs (9 atoms): 8 s (4×4×4 k-mesh) and 11 s (150 k-points) on 4 vCPUs (Intel Xeon).", "r²SCAN single point with band energies, 3 runs (9 atoms, 4×4×4 k-mesh): from 17 s (bands at 21 k-points) to 22 s (bands at 49 k-points) on 4 vCPUs (Intel Xeon), summing to 57 s.", "Together these used 73 vCPU-minutes."]}}